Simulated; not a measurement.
{"formula": "Sc2Pt2In3Ga", "space_group": "Cm", "property": "plasma frequency and Fermi velocity", "method": {"name": "r²SCAN", "program": "The DFT code and BoltzTraP2 26.3.1", "known_error": "In our tests on 28 metals, its plasma frequencies missed the measured ones by 13% in the median and were mostly too high, most of all in the magnets Fe and FeSn, at 1.7 and 2.6 times the measured."}, "notes": ["BoltzTraP2 interpolated the bands from 2527 irreducible k-points. The sums over the Fermi surface are at 300 K, without spin–orbit coupling. The plasma frequency is Drude's, unscreened. All electrons are taken to have one mean free path λ, which isn't calculated. Correlations that make electrons heavier are left out."], "values": {"plasma_frequency_eV": 3.79, "rms_fermi_velocity_1e5_m_per_s": 5.35, "resistivity_times_mean_free_path_1e-16_ohm_m2": 19.7, "lowest_plasma_frequency_eV": 3.07, "highest_plasma_frequency_eV": 4.52, "resistivity_times_mean_free_path_along_best_axis_1e-16_ohm_m2": 14.2, "resistivity_times_mean_free_path_along_worst_axis_1e-16_ohm_m2": 29.0}, "structure": {"cell": {"a": 10.085, "b": 4.3, "c": 7.265, "beta": 91.18}, "sites": [["Sc", "2a", 0, 0, 0], ["Sc", "2a", 0.1563, 0, 0.5378], ["Pt", "2a", 0.2773, 0, 0.9842], ["Pt", "2a", 0.8606, 0, 0.5176], ["In", "2a", 0.4342, 0, 0.2987], ["In", "2a", 0.4556, 0, 0.71], ["In", "2a", 0.708, 0, 0.2053], ["Ga", "2a", 0.7201, 0, 0.8059]], "relaxed_in": "r²SCAN", "starting_structure": "a calculated one from the Open Quantum Materials Database"}, "ground_state": {"method": "r²SCAN", "program": "dft", "energy_above_hull_meV_per_atom": 42, "magnetic_order": "none"}, "notes_on_the_results": {"notes": ["The plasma frequency is 4.52 eV along b, 3.63 at 4° from a and 3.07 at 4° from the normal to the ab plane, with a root mean square of 3.79. On their own k-mesh, these sums have 0.38 states per eV and atom at the Fermi level.", "The resistivity times λ is 14.2 × 10⁻¹⁶ Ω m² along b, 21.0 at 10° from a and 29.0 at 10° from the normal to the ab plane, with a harmonic mean of 19.7."]}, "run_times": {"this_property": ["r²SCAN single point with band energies, 8 runs (8 atoms, 288 k-points): from 13 s (bands at 148 k-points) to 50 s (bands at 357 k-points) on 16 vCPUs (AMD EPYC), summing to 3.7 min.", "BoltzTraP2, band interpolation and Boltzmann transport, 4 runs (8 atoms, 4 bands): from 4 s (148 irreducible k-points) to 28 s (2,527 irreducible k-points) on 4 vCPUs (AMD EPYC), summing to 44 s.", "Together these used 62 vCPU-minutes."]}}